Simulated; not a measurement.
{"formula": "KAuPuSe3", "space_group": "Cmcm", "property": "electric field gradients and quadrupole couplings", "method": {"name": "r²SCAN+rVV10", "program": "dft", "known_error": "These runs use the DFT code's usual PAW data, as the ground state did."}, "notes": ["The gradients are for atoms at rest. Vzz is the tensor's principal value of largest size. A coupling is the size of eQVzz/h, for the isotope's tabulated quadrupole moment Q (Stone, IAEA, INDC(NDS)-0833, 2021). A site's number counts its element's sites in the structure's order.", "Spin–orbit coupling is left out, which can move the gradients at and beside Au and Pu. In our tests it moved some heavy elements' by next to nothing, and Bi's in Bi₂Se₃ by over half.", "The gradients are those of the magnetic state, whose order, uneven filling of the orbitals or slight distortion can give a site a gradient or an asymmetry that the structure's symmetry forbids. Where it makes a site's atoms differ, the largest is given. An NQR line leaves out the hyperfine field of that order, which would split it.", "The remaining notes are on the crystal's structure and ground state.", "A partly filled 5f shell has several states in r²SCAN, and a calculation can end in one that is up to 0.1 eV per atom above the lowest, with another gap and another ranking of the magnetic orders.", "r²SCAN puts the filled 5f levels of plutonium too high and the empty ones too low, so the real gap may be much wider than r²SCAN's.", "The ground state leaves out spin–orbit coupling, which may narrow its gap.", "r²SCAN+rVV10 can choose the wrong magnetic order, or give one to a crystal that really has none."], "caution": "Some of these results are doubtful; see the notes after them.", "values": {"sites": {"K": {"Vzz_1e21_V_per_m2": -0.39, "asymmetry": 0.08, "isotope": "39K", "quadrupole_coupling_size_MHz": 0.57, "highest_NQR_line_MHz": 0.285}, "Au": {"Vzz_1e21_V_per_m2": -12.5, "asymmetry": 0.27, "Vzz_axis": "along c", "isotope": "197Au", "quadrupole_coupling_size_MHz": 165, "highest_NQR_line_MHz": 83.4}, "Pu": {"Vzz_1e21_V_per_m2": null}, "Se1": {"Vzz_1e21_V_per_m2": 13.7, "asymmetry": 0.91}, "Se2": {"Vzz_1e21_V_per_m2": 17.5, "asymmetry": 0.08}}}, "structure": {"cell": {"a": 4.195, "b": 14.262, "c": 10.704}, "sites": [["K", "4c", 0, 0.2505, 0.25], ["Au", "4c", 0, 0.5471, 0.25], ["Pu", "4a", 0, 0, 0], ["Se", "4c", 0, 0.9301, 0.25], ["Se", "8f", 0, 0.3678, 0.542]], "relaxed_in": "r²SCAN+rVV10", "starting_structure": "a calculated one from the Alexandria database"}, "ground_state": {"method": "r²SCAN+rVV10", "program": "dft", "energy_above_hull_meV_per_atom": 0, "magnetic_order": "antiferromagnetic", "kind_of_order_is_decided_in_this_method": false}, "notes_on_the_results": {"notes": ["In 10²¹ V/m², Vzz comes out as +21.3 (asymmetry 0.99) at Pu. That isn't given as a value, since the f shell may be partly filled, and this calculation can't be relied on for which of its orbitals are filled.", "By Löwdin's projections in the DFT code, Au's d orbitals hold 9.67 electrons, and dxy + dx²−y² − (dxz + dyz)/2 − dz² is +0.08, with z along the axis of Vzz. These counts move charge from anions to cations, so they compare only between sites with like neighbours, and to about 0.03 electron. A positive imbalance makes Vzz more positive, but uneven p orbitals, which aren't counted, often outweigh it.", "The gradient at Au is less sure than the known error says. Those of linear gold(I) were 11 to 38% too small, and those of square-planar gold(III) up to 1.9 mm/s off, most of all where the measured one is near zero.", "Where the asymmetry is near 1, Vzz's sign and axis say little.", "The remaining notes are on the crystal's structure and ground state.", "The ground state's moments on plutonium are the spins alone, without the orbital moments that spin–orbit coupling brings. The real moments on plutonium, and their order, may be quite different, or they may vanish."]}, "run_times": {"this_property": ["r²SCAN+rVV10 single point with electric field gradients (24 atoms, 72 k-points, spin-polarised): 86 s on 16 vCPUs (Intel Xeon).", "r²SCAN+rVV10 single point (24 atoms, 72 k-points, spin-polarised): 2.5 min on 16 vCPUs (Intel Xeon).", "Together these used 63 vCPU-minutes."]}}